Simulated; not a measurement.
{"formula": "K2MgBr3F", "space_group": "Immm", "property": "relaxed structure and formation energy", "method": {"name": "r²SCAN+rVV10", "program": "dft"}, "notes": ["A learned potential took the relaxation's first steps, and DFT finished it. No distortion of lower symmetry was looked for, except any that an order of spins or orbitals brings, so the crystal may be unstable against one.", "The hull is built from a list of measured and predicted phases of these elements, in the same method. Most of those were relaxed by a learned potential and then loosely by DFT, which in a few left the potential's cell as it was.", "A label such as Br1 counts that element's sites, in the structure's order.", "The formation energy is relative to bcc K, hcp Mg, solid Br₂ and F₂ molecules.", "Our list of phases has no other structure of this formula, so none was compared.", "The gap of a halide in r²SCAN+rVV10 is typically 25 to 35% too narrow, by our tests."], "structure": {"cell": {"a": 3.942, "b": 5.336, "c": 17.113}, "sites": [["K", "4i", 0, 0, 0.3496], ["Mg", "2a", 0, 0, 0], ["Br", "2d", 0.5, 0, 0.5], ["Br", "4i", 0, 0, 0.1604], ["F", "2b", 0, 0.5, 0.5]], "relaxed_in": "r²SCAN+rVV10", "before_relaxation": {"source": "a calculated one from the Alexandria database", "space_group": "Immm", "cell": {"a": 4.029, "b": 5.448, "c": 17.472}, "sites": [["K", "4i", 0, 0, 0.3499], ["Mg", "2a", 0, 0, 0], ["Br", "2d", 0.5, 0, 0.5], ["Br", "4i", 0, 0, 0.1589], ["F", "2b", 0, 0.5, 0.5]]}}, "values": {"formation_energy_eV_per_atom": -2.275, "energy_above_hull_meV_per_atom": 59, "cohesive_energy_eV_per_atom": 3.56, "band_gap_eV": 4.76, "gap_is_direct": true, "least_direct_gap_eV": 4.76, "density_g_per_cm3": 3.33, "volume_Å3_per_atom": 25.71, "magnetic_order": "none", "dimensions_of_bonding": 3, "is_polar": false, "nearest_neighbours_Å": {"Mg–F": 1.97, "Mg–Br": 2.67, "K–Br": 3.24}, "neighbours": {"K": "7 Br (3 at 3.24 and 4 at 3.32 Å)", "Mg": "2 F at 1.97 Å (180° apart) and 4 Br (2 at 2.67 and 2 at 2.74 Å) [MgF₂Br₄ octahedron]", "Br1": "2 Mg at 2.67 Å (180° apart) and 4 K at 3.24 Å", "Br2": "1 Mg at 2.74 Å and 5 K (1 at 3.24 and 4 at 3.32 Å)", "F": "2 Mg at 1.97 Å (180° apart)"}, "shortest_distances_of_other_pairs_Å": {"K–F": 3.71, "K–K": 3.94, "Mg–Mg": 3.94}, "lowest_mixture_of_other_formulas": [{"formula": "KBr", "space_group": "Fm-3m", "share_of_atoms": 0.429, "formation_energy_eV_per_atom": -1.979, "structure_is_from": "the Materials Project"}, {"formula": "KMgBr3", "space_group": "Pnma", "share_of_atoms": 0.357, "formation_energy_eV_per_atom": -1.839, "structure_is_from": "Alexandria"}, {"formula": "MgF2", "space_group": "P4_2/mnm", "share_of_atoms": 0.214, "formation_energy_eV_per_atom": -3.872, "structure_is_from": "the Materials Project"}], "energy_above_that_mixture_meV_per_atom": 59}, "notes_on_the_results": {"notes": ["Through its 4 Br and 2 F, Mg shares corners with 4 Mg (Mg–F/Br–Mg 180°). That count leaves out K.", "No moments survive from a start with parallel spins.", "The band gap is direct, at Γ."], "on_the_method": {"known_error": "On compounds with a large volume per atom in our tests, it missed measured formation enthalpies by 0.06 eV per atom and volumes by 1.7% on average. Its competing phases and elements may have used any of our builds. Put on one zero, their energies agreed within 0.13 meV per atom in nine of ten, but about one magnetic run in fifty ended in another state."}}, "run_times": {"relaxation_and_ground_state": ["The learned potential PET-MAD, first guess at the structure, which DFT may not use (7 atoms): 11 s on 4 vCPUs (AMD EPYC).", "r²SCAN+rVV10 single point, 2 runs (7 atoms): 14 s (64 k-points, spin-polarised) and 16 s (240 k-points) on 4 vCPUs (Intel Xeon).", "r²SCAN+rVV10 relaxation (7 atoms, 64 k-points, 5 steps): 11 s on 4 vCPUs (Intel Xeon).", "r²SCAN+rVV10 single point with band energies, 2 runs (7 atoms, 64 k-points): 6 s (bands at 4 k-points) and 15 s (bands at 78 k-points) on 4 vCPUs (Intel Xeon).", "Together these used 4.9 vCPU-minutes."]}}